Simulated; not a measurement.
{"material": "ZnO with Li on 16.7% of the cation sites and Sc on 16.7% of the cation sites, stress-free", "series": ["ZnO with 8 Li on cation sites and 8 X on cation sites, in a cell of 48 formula units, stress-free: the element X changes", "ZnO with n Li on cation sites and n Sc on cation sites, in a cell of 48 formula units, stress-free: the number n changes"], "method": "Plane-wave PAW DFT in our DFT code, with static nuclei, in a neutral periodic cell of 48 formula units, Zn32Li8Sc8O48. Structures were searched with the learned potential PET-MAD, which also proposed the steps, and relaxed on r²SCAN+rVV10's forces at the k-point (¼, ¼, ¼). Values in r²SCAN, PBEsol and LDA are each relaxed again in that functional, on its own lattice, and HSE06's are single points on the r²SCAN+rVV10 structures. Energies, gaps and charges are taken on four k-points that include Γ, after a search for lower electronic states, which also tries spin in the main method, and in the others if the gap is narrow. A gap is between the last filled and the first empty level there, a defect's included. The smooth cutoff is centred at 570 eV, or 510 eV in HSE06. The cell's size and c/a are free, and it keeps its hexagonal shape. The cations are in one fixed quasi-random arrangement. Coordinations are Hoppe's effective ones, with their weighted bond lengths. The dopants' and vacancies' sites aren't searched again in the reversed state, so it can differ in energy. Uniform reversal is a climbing elastic band on which the columns of atoms along c are held in step. The atoms are otherwise free. A barrier is its top over the starting state. That top wasn't tested for a second unstable direction, so a lower way may lie beside it. The polarisation is half the charge that a reversal moves along c, by Berry phases. Those phases, and the images' and the reversed state's energies, are at (¼, ¼, ¼). The steepest slope is the field along c at which the band's own path would run downhill throughout. Nothing is relaxed in a field, so it only estimates the intrinsic coercive field. Real films switch by nuclei and moving walls, at lower fields. The free path holds no atoms, and its barrier depends on the cell's size. It was searched with PET-MAD, on which its way between the saddles rests. The other methods have only the saddle that is highest in the main one.", "known_errors": ["The checks against measurements give mean differences, for r²SCAN+rVV10 unless another method is named. Our marks were set beforehand. A value's is in brackets, and changes between compositions or stresses have to be within 50% of their size, with 80% going the right way.", "The polarisation, against the remanent one of AlScN, AlBN, AlYN, AlGdN, GaScN and ZnMgO films: 7% off on 15 values (mark 10%); the changes are 37% off; 6 of 6 go the right way. This met our marks.", "The steepest slope of a uniform reversal's energy against its polarisation, in stress-free cells, against alloy films' coercive fields: 4.0 times as large on 9 values (mark 50%). This missed our marks. In clamped AlScN it's 6 times. Films switch by nuclei and moving walls.", "That slope's relative changes, against those of coercive fields: the changes are 39% off; 12 of 14 go the right way. This met our marks.", "Barriers have no measured values. Other dopants weren't checked, nor the effects of vacancies.", "VASP's r²SCAN+rVV10 differs by 1% on 6 barriers (of 228 meV per formula unit on average).", "In undoped crystals, on 24 barriers (of 409 meV per formula unit on average), the differences from the RPA are 3% for r²SCAN+rVV10, 4% for r²SCAN, 8% for PBEsol, 4% for LDA and 2% for HSE06.", "The free path is searched twice, the second time harder, and the lower sound one is kept. ", "Our DFT code warns that the Berry phases' mesh is coarse, but 2×2×4 k-points changed 7 polarisations by 0.2% at most.", "Another quasi-random arrangement of the dopants changed 12 uniform barriers by 4% on average, and 19 meV per formula unit at most."], "starting_state": {"r²SCAN+rVV10": {"a_A": 3.301, "c_A": 4.946, "c_over_a": 1.499, "mean_u": 0.4047, "least_and_most_buckling_of_a_column_A": [0.29, 0.58], "volume_per_cation_site_A3": 23.33, "by_element": {"Zn": {"coordination": 3.9, "bond_A": 1.965, "bader_charge_e": 1.28}, "Li": {"coordination": 3.8, "bond_A": 1.958, "bader_charge_e": 0.89}, "Sc": {"coordination": 4.2, "bond_A": 2.012, "bader_charge_e": 2.03}, "O": {"coordination": 4.0, "bond_A": 1.979, "bader_charge_e": -1.34}}}, "gap_eV": {"r²SCAN+rVV10": 1.81, "HSE06": 3.02}}, "uniform_reversal": {"by the layered hexagonal structure": {"motion": "Each buckled layer flattens, and buckles the other way.", "barrier_meV_per_formula_unit": {"r²SCAN+rVV10": 22.1, "r²SCAN": 28.5, "PBEsol": 30.6, "LDA": 28.3, "HSE06": 33.1}, "polarisation_uC_per_cm2": {"r²SCAN+rVV10": 65.3, "r²SCAN": 67.0, "PBEsol": 68.6, "LDA": 68.6}, "steepest_slope_as_a_field_there_and_back_MV_per_cm": {"r²SCAN+rVV10": [5.1, 3.9], "r²SCAN": [6.1, 4.9], "PBEsol": [6.2, 5.1], "LDA": [6.2, 4.9]}, "reversed_state's_energy_meV_per_formula_unit": {"r²SCAN+rVV10": 3.9, "r²SCAN": 3.3, "PBEsol": 3.1, "LDA": 3.9}, "r²SCAN+rVV10": {"anions'_mean_travel_against_the_cations_A": 0.954, "effective_charge_of_an_anion_over_that_travel_e": -1.99, "images": {"charge_switched_uC_per_cm2": [0.0, 5.8, 12.6, 21.6, 33.4, 49.0, 64.0, 79.5, 95.2, 107.6, 117.2, 124.6, 130.6], "energy_meV_per_formula_unit": [0.0, 1.8, 6.5, 13.0, 19.3, 22.2, 21.7, 21.8, 19.4, 14.3, 9.1, 5.3, 3.9], "largest_force_left_eV_per_A": 0.03}}, "top": {"r²SCAN+rVV10": {"a_A": 3.437, "c_A": 4.445, "c_over_a": 1.293, "mean_u": 0.4788, "least_and_most_buckling_of_a_column_A": [0.01, 0.12], "volume_per_cation_site_A3": 22.74, "by_element": {"Zn": {"coordination": 4.2, "bond_A": 2.011, "bader_charge_e": 1.3}, "Li": {"coordination": 4.1, "bond_A": 2.032, "bader_charge_e": 0.9}, "Sc": {"coordination": 4.6, "bond_A": 2.031, "bader_charge_e": 2.03}, "O": {"coordination": 4.3, "bond_A": 2.023, "bader_charge_e": -1.35}}}, "gap_eV": {"r²SCAN+rVV10": 1.58, "HSE06": 2.77}}}}, "lowest_free_path_found": {"search": "PET-MAD relaxed 10 paths, towards 1 reversed state. The one that was kept, by its r²SCAN+rVV10 top, began as the route by the layered hexagonal structure, taken as a moving front. It has 1 high summit in PET-MAD, of which r²SCAN+rVV10 refined 1.", "barrier_meV_per_formula_unit": {"r²SCAN+rVV10": 18.5, "r²SCAN": 24.9, "PBEsol": 27.1, "LDA": 24.7, "HSE06": 30.0}, "r²SCAN+rVV10": {"barrier_eV_per_cell": 0.89, "barrier_over_the_lowest_uniform_one": 0.84, "columns_at_the_top": {"under a fifth of the way": 0, "on their way": 24, "over four fifths of the way": 0}}, "top": {"r²SCAN+rVV10": {"a_A": 3.444, "c_A": 4.42, "c_over_a": 1.283, "mean_u": 0.5089, "least_and_most_buckling_of_a_column_A": [-0.13, 0.08], "volume_per_cation_site_A3": 22.7, "by_element": {"Zn": {"coordination": 4.3, "bond_A": 2.016, "bader_charge_e": 1.3}, "Li": {"coordination": 4.2, "bond_A": 2.038, "bader_charge_e": 0.9}, "Sc": {"coordination": 4.7, "bond_A": 2.037, "bader_charge_e": 2.04}, "O": {"coordination": 4.4, "bond_A": 2.028, "bader_charge_e": -1.35}}}, "gap_eV": {"r²SCAN+rVV10": 1.56, "HSE06": 2.75}}}, "changes": {"from": "ZnO, stress-free", "the barrier to uniform reversal by the layered hexagonal structure, in meV per formula unit": {"r²SCAN+rVV10": -85.5, "r²SCAN": -90.3, "PBEsol": -91.1, "LDA": -96.1, "HSE06": -98.1, "methods_agree_on_the_sign": "yes"}, "the barrier on the lowest free path found, in meV per formula unit": {"r²SCAN+rVV10": -48.4, "r²SCAN": -37.0, "PBEsol": -32.7, "LDA": -42.5, "HSE06": -25.7, "methods_agree_on_the_sign": "yes"}, "the polarisation that reverses by the layered hexagonal structure, in μC/cm²": {"r²SCAN+rVV10": -20.1, "r²SCAN": -17.9, "PBEsol": -17.0, "LDA": -19.7, "methods_agree_on_the_sign": "yes"}}, "r²SCAN+rVV10_structure_at_the_top_by_the_layered_hexagonal_structure": {"cell_A": [[10.312, 0.0, 0.0], [0.0, 11.907, 0.0], [0.0, 0.0, 8.89]], "fractional_positions": {"Zn": "0.9932 0.0022 0.9826; 0.1707 0.2457 0.9841; 0.0062 0.1665 0.2333; 0.9891 0.0015 0.4803; 0.1701 0.2458 0.4812; 0.0032 0.1678 0.7308; 0.1753 0.4097 0.7296; 0.9983 0.6679 0.2300; 0.1686 0.9338 0.2345; 0.0007 0.4964 0.4875; 0.9901 0.6671 0.7320; 0.1703 0.9475 0.7289; 0.3310 0.1649 0.2346; 0.4998 0.4094 0.2305; 0.4983 0.2453 0.4972; 0.3364 0.4990 0.9777; 0.5055 0.7582 0.9618; 0.4935 0.9260 0.2178; 0.5063 0.7593 0.5013; 0.4945 0.9263 0.7441; 0.8305 0.2344 0.9773; 0.6615 0.1584 0.2315; 0.6606 0.9930 0.4736; 0.8300 0.2406 0.4894; 0.6634 0.1563 0.7317; 0.8292 0.4090 0.7363; 0.6608 0.4991 0.9643; 0.8301 0.9191 0.2135; 0.6653 0.4990 0.5020; 0.8290 0.7548 0.4819; 0.6706 0.6701 0.7398; 0.8268 0.9179 0.7499", "Li": "0.1701 0.4099 0.2363; 0.3353 0.0062 0.9747; 0.3428 0.0087 0.4871; 0.3301 0.1629 0.7273; 0.5020 0.4156 0.7365; 0.3436 0.6631 0.7309; 0.6649 0.9934 0.9891; 0.8344 0.7569 0.9802", "Sc": "0.0048 0.4979 0.9746; 0.1657 0.7611 0.9623; 0.1647 0.7575 0.4967; 0.4974 0.2456 0.9620; 0.3369 0.6686 0.2213; 0.3363 0.4953 0.4901; 0.8316 0.4085 0.2319; 0.6702 0.6676 0.2191", "O": "0.9983 0.0021 0.2226; 0.1641 0.2523 0.2204; 0.9981 0.1685 0.4717; 0.1639 0.4191 0.4726; 0.9932 0.0019 0.7180; 0.1636 0.2507 0.7203; 0.0008 0.1684 0.9696; 0.1721 0.4190 0.9682; 0.9958 0.5007 0.2097; 0.1652 0.7528 0.2174; 0.0007 0.6630 0.4707; 0.1563 0.9175 0.4730; 0.9959 0.4980 0.7318; 0.1636 0.7469 0.7245; 0.0028 0.6666 0.9710; 0.1602 0.9221 0.9668; 0.3300 0.0027 0.2180; 0.5036 0.2490 0.2124; 0.3357 0.1749 0.4638; 0.5061 0.4152 0.4680; 0.3361 0.0039 0.7171; 0.5072 0.2525 0.7337; 0.3323 0.1696 0.9734; 0.4981 0.4190 0.9754; 0.3381 0.5021 0.2294; 0.5025 0.7492 0.2174; 0.3325 0.6684 0.4635; 0.4956 0.9132 0.4600; 0.3337 0.5015 0.7122; 0.5042 0.7467 0.7267; 0.3312 0.6677 0.9858; 0.4982 0.9159 0.9774; 0.6653 0.9975 0.2292; 0.8319 0.2435 0.2201; 0.6646 0.1668 0.4705; 0.8339 0.4158 0.4639; 0.6655 0.9951 0.7091; 0.8311 0.2483 0.7234; 0.6669 0.1605 0.9716; 0.8333 0.4117 0.9819; 0.6668 0.4963 0.2169; 0.8370 0.7482 0.2257; 0.6646 0.6622 0.4614; 0.8316 0.9146 0.4616; 0.6747 0.5028 0.7287; 0.8324 0.7505 0.7140; 0.6685 0.6641 0.9841; 0.8349 0.9152 0.9776"}}, "run_times": ["one route's r²SCAN+rVV10 relaxations and elastic bands in our DFT code, with starts and steps from PET-MAD (96 atoms): 681 s on 8 vCPUs (AMD EPYC 9755).", "a search for paths with PET-MAD, and its r²SCAN+rVV10 saddles in our DFT code, 2 runs (96 atoms): 1,433 to 6,933 s each on 16 vCPUs (Intel Xeon 6975P-C, Intel Xeon Platinum 8259CL).", "r²SCAN+rVV10 single points in our DFT code, with a search for lower electronic states and Bader charges (96 atoms): 1,380 s on 8 vCPUs (AMD EPYC 9755).", "the phases, bands and saddle relaxed again in r²SCAN, in our DFT code, with steps from PET-MAD (96 atoms): 616 s on 8 vCPUs (AMD EPYC 9755).", "r²SCAN single points in our DFT code, with a search for lower electronic states (96 atoms): 362 s on 8 vCPUs (AMD EPYC 9755).", "the phases, bands and saddle relaxed again in PBEsol, in our DFT code, with steps from PET-MAD (96 atoms): 530 s on 8 vCPUs (AMD EPYC 9755).", "PBEsol single points in our DFT code, with a search for lower electronic states (96 atoms): 131 s on 8 vCPUs (AMD EPYC 9755).", "the phases, bands and saddle relaxed again in LDA, in our DFT code, with steps from PET-MAD (96 atoms): 458 s on 8 vCPUs (AMD EPYC 9755).", "LDA single points in our DFT code, with a search for lower electronic states (96 atoms): 124 s on 8 vCPUs (AMD EPYC 9755).", "HSE06 single points in our DFT code, with a search for lower electronic states (96 atoms): 42 s on one H100.", "r²SCAN+rVV10 single points in our DFT code, with a search for lower electronic states and Berry phases (96 atoms): 568 s on 8 vCPUs (AMD EPYC 9755).", "r²SCAN single points in our DFT code, with a search for lower electronic states and Berry phases (96 atoms): 483 s on 8 vCPUs (AMD EPYC 9755).", "PBEsol single points in our DFT code, with a search for lower electronic states and Berry phases (96 atoms): 128 s on 8 vCPUs (AMD EPYC 9755).", "LDA single points in our DFT code, with a search for lower electronic states and Berry phases (96 atoms): 140 s on 8 vCPUs (AMD EPYC 9755)."]}